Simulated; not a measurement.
{"formula": "NpF4", "space_group": "C2/c", "property": "magnetic ground state among collinear orders", "method": {"name": "r²SCAN", "program": "dft", "known_error": "On compounds of Ce, Yb and the actinides in our tests, it told rightly whether a magnet has a net moment or is an antiferromagnet in 29 of 41, and gave moments to 30 of 43 that have no magnetic order."}, "notes": ["The moments are spins alone, and a site's is that within a sphere whose radius is about 0.4 of its atom's shortest bond.", "A label such as Np1 counts that element's sites, in the structure's order.", "The values with spin–orbit coupling rest on a further run, with no atom moved and the spins started along c. All the others leave it out. A small change in an actinide's spin doesn't show that the coupling matters little.", "A partly filled 5f shell has several states in r²SCAN, and a calculation can end in one that is up to 0.1 eV per atom above the lowest, with another gap and another ranking of the magnetic orders.", "The moments on neptunium are the spins alone, without the orbital moment, which opposes the spin and is usually as large or larger. The real moments on neptunium, and their order, may be quite different, or they may vanish.", "r²SCAN puts the filled 5f levels of neptunium too high and the empty ones too low, so the real gap may be much wider than r²SCAN's, as it was by 1.5 to 2 eV in our tests of three dioxides.", "With spin–orbit coupling a gap in r²SCAN is usually too narrow, so it needn't be nearer the real one than the gap without."], "caution": "Some of these results are doubtful; see the notes after them.", "values": {"magnetic_order": "antiferromagnetic", "kind_of_order_is_decided_in_this_method": true, "net_moment_μB_per_formula_unit": 0.0, "site_moments_μB": {"Np1": [2.61, -2.61], "Np2": [2.6, -2.6]}, "with_spin_orbit": {"sizes_of_spin_moments_μB": {"Np": 2.47}}, "without_it_on_the_same_k_points": {"sizes_of_spin_moments_μB": {"Np": 2.6}}, "list_of_orders": [{"order": "the ground state's order (spins opposed in all of the Np1–Np2 pairs at 4.44 Å, all of the Np2–Np2 pairs at 4.45 Å, half of the Np1–Np2 pairs at 4.49 Å and none at 4.52 Å)", "energy_meV_per_magnetic_atom": -1.0}, {"order": "spins opposed in all of the Np1–Np2 pairs at 4.44 Å, all of the Np2–Np2 pairs at 4.45 Å, none of the Np1–Np2 pairs at 4.49 Å and all at 4.52 Å", "energy_meV_per_magnetic_atom": -0.7}, {"order": "spins opposed in none of the Np1–Np2 pairs at 4.44 Å, none of the Np2–Np2 pairs at 4.45 Å, half of the Np1–Np2 pairs at 4.49 Å and all at 4.52 Å", "energy_meV_per_magnetic_atom": -0.4}, {"order": "parallel spins", "energy_meV_per_magnetic_atom": 0}]}, "structure": {"cell": {"a": 12.68, "b": 10.819, "c": 8.328, "beta": 126.7}, "sites": [["Np", "4e", 0, 0.2152, 0.25], ["Np", "8f", 0.2061, 0.4276, 0.8313], ["F", "4c", 0.25, 0.25, 0], ["F", "4e", 0, 0.601, 0.25], ["F", "8f", 0.1068, 0.2943, 0.5726], ["F", "8f", 0.1202, 0.0557, 0.454], ["F", "8f", 0.1218, 0.3777, 0.2898], ["F", "8f", 0.1218, 0.1511, 0.1479], ["F", "8f", 0.2103, 0.4692, 0.106]], "relaxed_in": "r²SCAN", "starting_structure": "a calculated one from the Materials Project"}, "ground_state": {"method": "r²SCAN", "program": "dft", "energy_above_hull_meV_per_atom": 0}, "notes_on_the_results": {"notes": ["By their coarse meshes of k-points, the list's energies can be several meV off.", "Spins are opposed in all of the Np1–Np2 pairs at 4.44 Å and in all of the Np2–Np2 pairs at 4.45 Å. The spins form alternating (110) layers, 1.1 to 3.2 Å apart. The pairs that F bridges at over 140° are Np–F–Np at 4.45 Å (159 to 161°), all opposed; Np–F–Np at 4.49 Å (162 to 180°), 3/5 opposed; and Np–F–Np at 4.52 Å (161°) and 4.55 Å (165°), all parallel.", "This is the lowest state found from 21 collinear starts. The list's distances and energies, per Np, are from rougher runs with fewer k-points, on the structure relaxed from parallel spins. With the full k-points, and relaxed only where that promised a gain, this state lies 1.0 meV per Np below parallel spins. Relaxing this order promised next to no gain, so its structure is the one to which the parallel start relaxed. The list leaves out further states, from −0.3 up."]}}